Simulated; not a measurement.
{"formula": "SnSe", "space_group": "Cmcm", "property": "Seebeck coefficient against doping and temperature", "of": {"carriers": "electrons"}, "method": {"name": "Boltzmann equation at a constant relaxation time, on r²SCAN's bands with spin–orbit coupling and without rVV10", "program": "The DFT code and BoltzTraP2 26.3.1", "known_error": "In our tests on 18 doped crystals with gaps under 1 eV in r²SCAN, it missed 76 measured coefficients by 24 μV/K in the median, and nine in ten by under 100."}, "notes": ["BoltzTraP2 interpolated the bands from 549 k-points that symmetry leaves distinct, and misses further points near the edges by about 2 meV.", "Each mass is that of one parabolic band with as many electrons and the same conductivity or Seebeck coefficient. Those are of the electrons alone, and count the undoped crystal's own among them.", "The values without an axis are for grains of all orientations side by side.", "While one sign of carrier conducts, the coefficient depends on how the relaxation time changes with energy, and not on its length. The second set of values has scattering in proportion to the density of states, which in doped crystals missed measurements by more, nearly always falling short, and sometimes had the wrong sign.", "Doping only moves the Fermi level in the static crystal's bands, which is crude at 10²¹ per cm³. Phonon drag and polarons are left out, and whether the crystal can be so doped or so heated isn't calculated.", "The remaining notes are on the crystal's structure and ground state.", "A real form can lie above another if it is made at high pressure or temperature. DFT can also misrank two forms, as r²SCAN puts rutile above anatase, and hcp Co above bcc."], "caution": "Some of these results are doubtful; see the notes after them.", "values": {"net_doping_per_cm3": [1e+18, 1e+19, 1e+20, 1e+21], "seebeck_coefficient_microvolt_per_K": {"300 K": [-386, -196, -56, null], "600 K": [-105, -266, -113, null], "900 K": [10, -171, -169, null]}, "seebeck_coefficient_with_scattering_by_density_of_states_microvolt_per_K": {"300 K": [-343, -161, -36, null], "600 K": [-48, -219, -67, null], "900 K": [-30, -143, -94, null]}, "seebeck_coefficient_by_axis_microvolt_per_K": {"a": {"300 K": [-397, -212, -68, null], "600 K": [297, -239, -162, null], "900 K": [282, 80, -246, null]}, "b": {"300 K": [-385, -195, -54, null], "600 K": [-387, -273, -105, null], "900 K": [-317, -297, -154, null]}, "c": {"300 K": [-382, -197, -61, null], "600 K": [307, -217, -145, null], "900 K": [304, 130, -215, null]}}, "conductivity_over_relaxation_time_1e18_per_ohm_m_s": {"300 K": [0.14, 1.4, 14, null], "600 K": [0.35, 1.4, 14, null], "900 K": [1.7, 2.1, 13, null]}, "conductivity_over_relaxation_time_by_axis_1e18_per_ohm_m_s": {"a": {"300 K": [0.02, 0.2, 2.5, null], "600 K": [0.16, 0.25, 2.8, null], "900 K": [1.0, 0.79, 3.6, null]}, "b": {"300 K": [0.38, 3.8, 35, null], "600 K": [0.63, 3.7, 34, null], "900 K": [2.4, 4.4, 32, null]}, "c": {"300 K": [0.036, 0.36, 3.5, null], "600 K": [0.27, 0.4, 3.9, null], "900 K": [1.7, 1.2, 4.5, null]}}, "undoped_seebeck_coefficient_microvolt_per_K": {"300 K": 126, "600 K": 70, "900 K": 38}, "undoped_seebeck_coefficient_with_scattering_by_density_of_states_microvolt_per_K": {"300 K": 324, "600 K": 85, "900 K": -12}, "undoped_seebeck_coefficient_by_axis_microvolt_per_K": {"a": {"300 K": 553, "600 K": 380, "900 K": 295}, "b": {"300 K": -532, "600 K": -373, "900 K": -316}, "c": {"300 K": 542, "600 K": 384, "900 K": 315}}, "undoped_conductivity_over_relaxation_time_1e18_per_ohm_m_s": {"300 K": 0.0073, "600 K": 0.34, "900 K": 1.7}, "undoped_conductivity_over_relaxation_time_by_axis_1e18_per_ohm_m_s": {"a": {"300 K": 0.005, "600 K": 0.23, "900 K": 1.1}, "b": {"300 K": 0.0086, "600 K": 0.42, "900 K": 2.2}, "c": {"300 K": 0.0085, "600 K": 0.37, "900 K": 1.8}}, "undoped_carriers_of_each_sign_per_cm3": {"300 K": 1.9e+16, "600 K": 1e+18, "900 K": 5.9e+18}, "fermi_level_above_the_conduction_band_bottom_eV": {"300 K": [-0.05, 0.02, 0.18, null], "600 K": [-0.13, -0.03, 0.16, null], "900 K": [-0.14, -0.08, 0.13, null]}, "conductivity_mass_in_electron_masses": {"300 K": [0.19, 0.2, 0.2, null], "600 K": [0.2, 0.2, 0.21, null], "900 K": [0.2, 0.2, 0.21, null]}, "seebeck_mass_in_electron_masses": {"300 K": [0.43, 0.43, 0.41, null], "600 K": [0.43, 0.43, 0.45, null], "900 K": [0.47, 0.47, 0.53, null]}, "highest_power_factor_over_relaxation_time_1e10_W_per_m_K2_s": {"300 K": 13, "600 K": 47, "900 K": 93}, "doping_at_that_power_factor_per_cm3": {"300 K": 7e+20, "600 K": 7e+20, "900 K": 9e+20}, "seebeck_coefficient_at_that_power_factor_microvolt_per_K": {"300 K": -39, "600 K": -71, "900 K": -96}, "with_a_coefficient_of_at_least_100_microvolt_per_K": {"highest_power_factor_over_relaxation_time_1e10_W_per_m_K2_s": {"300 K": 6.0, "600 K": 19, "900 K": 90}, "doping_at_that_power_factor_per_cm3": {"300 K": 2e+19, "600 K": 1e+20, "900 K": 7e+20}, "seebeck_coefficient_at_that_power_factor_microvolt_per_K": {"300 K": -142, "600 K": -100, "900 K": -101}}, "gap_of_these_bands_eV": 0.28}, "structure": {"cell": {"a": 4.249, "b": 11.787, "c": 4.224}, "sites": [["Sn", "4c", 0, 0.1252, 0.25], ["Se", "4c", 0, 0.3547, 0.25]], "relaxed_in": "r²SCAN+rVV10", "starting_structure": "a calculated one from the Materials Project"}, "ground_state": {"method": "r²SCAN+rVV10", "program": "dft", "energy_above_hull_meV_per_atom": 20, "magnetic_order": "none"}, "notes_on_the_results": {"notes": ["The undoped crystal's own electrons and holes change the coefficient by 10 μV/K or more up to 10¹⁹ per cm³ at 600 K and up to 10¹⁹ at 900 K, and the second set's often at heavier doping and lower temperature too. Those values, of which some even have their sign reversed, hang on the gap, and on giving electrons and holes the same relaxation time. r²SCAN usually makes a gap too narrow. HSE06 gives these bands a gap of 0.45 eV.", "The bands have a gap of 0.28 eV, against a gap of 0.31 eV without spin–orbit coupling.", "Within 0.3 eV of their bottom, the conduction bands have minima at the zone-boundary point k = (0, 1, 0) (one valley) and at a point near k = (0, 1, 0.33) (2 valleys, 0.27 eV higher). Here k is in the reciprocal axes of the conventional cell. Valleys with a barrier of under 15 meV between them count as one.", "The undoped values hang on the gap, and the coefficient above all on the assumption that electrons and holes have the same relaxation time. At 900 K the two sets disagree even in its sign, so the bands alone don't settle it. At 300 K they hold only for a perfect crystal, since a real one's defects can outnumber so few carriers.", "A null Seebeck coefficient at one doping is where the Fermi level would lie over 0.5 eV beyond the gap, which wasn't calculated.", "The highest power factor is sought among the dopings of 10¹⁷ to 10²¹ per cm³ that give the coefficient the carriers' own sign, and leave the Fermi level within 0.5 eV of the gap. At 300, 600 and 900 K it is still rising at one of those limits. At 300, 600 and 900 K its coefficient is under 100 μV/K in size, so the carriers' own conduction of heat would leave a poor thermoelectric.", "The remaining notes are on the crystal's structure and ground state.", "The crystal lies 20 meV per atom above another structure of this formula, one from the Materials Project in space group Pnma.", "In r²SCAN+rVV10, a gap as narrow as this crystal's is often half the real one, or less."]}, "run_times": {"this_property": ["r²SCAN single point, 2 runs (4 atoms): 4 s (120 k-points) and 7 s (420 k-points) on 4 vCPUs (AMD EPYC).", "r²SCAN single point with band energies, 3 runs (4 atoms, 216 k-points): from 6 s (bands at 24 k-points) to 12 s (bands at 203 k-points) on 4 vCPUs (AMD EPYC), summing to 25 s.", "r²SCAN+SOC single point with band energies, 3 runs (4 atoms, 200 k-points): from 8 s (bands at 80 k-points) to 15 s (bands at 208 k-points) on 16 vCPUs (AMD EPYC), summing to 37 s.", "r²SCAN+SOC single point with band energies (4 atoms, 200 k-points, bands at 40 k-points): 16 s on 4 vCPUs (AMD EPYC).", "BoltzTraP2, band interpolation and Boltzmann transport (4 atoms, 5 bands, 549 irreducible k-points): 44 s on 4 vCPUs (AMD EPYC).", "BoltzTraP2, band interpolation and search for valleys (4 atoms, 5 bands, 549 irreducible k-points): 37 s on 4 vCPUs (AMD EPYC).", "Together these used 19 vCPU-minutes."]}}